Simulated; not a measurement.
{"formula": "C6H12N2O8", "space_group": "P2_1/c", "property": "refractive index and optical absorption", "method": {"name": "r²SCAN+rVV10 by independent particles, moved to HSE06's gap, without excitons, local fields, phonons or spin–orbit coupling", "program": "dft", "known_error": "In our tests on three crystals of molecules or rare-gas atoms the refractive index was 6 to 9% too high, partly because their relaxed cells are denser than the measured ones."}, "notes": ["The onsets rest on HSE06's gap, which is too narrow in such crystals, and leave out excitons, which lower a real edge and so take back much of that error, or reverse it. In our two tests, that gap lay 0.3 and 0.4 eV above the measured edge of absorption.", "Coordinates of k are in the reciprocal axes of the conventional cell.", "The remaining notes are on the crystal's structure and ground state.", "In a crystal of molecules, the gap in r²SCAN+rVV10 was typically 35 to 45% narrower than by G₀W₀ in our tests."], "values": {"refractive_index_at_long_wavelengths": 1.55, "electronic_permittivity": 2.4, "refractive_index_at_589_nm": 1.56, "refractive_index_at_589_nm_by_polarisation": {"at 30° from a": 1.52, "along b": 1.57, "at 12° from c": 1.6}, "birefringence_at_long_wavelengths": 0.078, "birefringence_at_589_nm": 0.082, "abbe_number": 60, "onset_of_direct_absorption_at_1_per_μm_eV": 5.65, "onset_above_band_gap_eV": 0.08, "onset_of_direct_absorption_at_10_per_μm_eV": 6.92, "direct_absorption_at_589_nm_per_μm": 0, "efficiency_of_an_ideal_solar_cell_0.5_μm_thick_by_direct_absorption_percent": 0.0}, "structure": {"cell": {"a": 4.835, "b": 9.661, "c": 11.328, "beta": 108.46}, "sites": [["C", "4e", 0.0099, 0.0983, 0.2036], ["C", "4e", 0.2541, 0.1716, 0.1737], ["C", "4e", 0.3983, 0.5415, 0.0282], ["H", "4e", 0.0017, 0.7471, 0.4955], ["H", "4e", 0.1307, 0.5521, 0.1515], ["H", "4e", 0.1745, 0.1004, 0.9909], ["H", "4e", 0.296, 0.2282, 0.7196], ["H", "4e", 0.3596, 0.25, 0.5246], ["H", "4e", 0.4493, 0.1079, 0.2084], ["O", "4e", 0.0238, 0.1151, 0.3191], ["O", "4e", 0.1751, 0.5294, 0.3733], ["O", "4e", 0.3071, 0.0243, 0.605], ["O", "4e", 0.3396, 0.6642, 0.9953], ["N", "4e", 0.1911, 0.1921, 0.039]], "relaxed_in": "r²SCAN+rVV10", "starting_structure": "a measured one from the Crystallography Open Database"}, "ground_state": {"method": "r²SCAN+rVV10", "program": "dft", "energy_above_hull_meV_per_atom": 108, "magnetic_order": "none"}, "notes_on_the_results": {"notes": ["Every transition is moved up by 1.33 eV, which makes the least direct gap 5.60 eV, as in HSE06. The band gap in HSE06 is 5.57 eV, and without phonons nothing is absorbed between the two.", "The transition across r²SCAN+rVV10's least direct gap, at a point near k = (0.36, 0, −0.67), is forbidden or nearly so: its Kane energy 2|p|²/m is under 0.01 eV. The first transition at that point whose mean Kane energy is 1 eV or more lies 1.42 eV higher.", "Some polarisation reaches 1 per μm at 5.63 eV, and each has done so by 6.03 eV. But they don't all reach it at once until 6.83 eV.", "Up to 13 eV, the mean ε₂, smoothed by 0.1 eV, has 6 peaks, of which the lowest in energy and the most prominent are 2.6 at 7.0 eV, 0.83 at 7.5 eV, 2.8 at 8.6 eV and 2.4 at 10.4 eV.", "The remaining notes are on the crystal's structure and ground state.", "Its volume ends 5% smaller than in the measured structure from which it began. The calculation leaves out thermal and zero-point expansion."]}, "run_times": {"this_property": ["HSE06 single point with band energies (56 atoms, 12 k-points, bands at 8 k-points): 62 s on 16 vCPUs (Intel Xeon).", "r²SCAN+rVV10 single point with independent-particle optics (56 atoms, 45 k-points, 222 bands, k·p interpolation between the k-points): 48 s on 16 vCPUs (Intel Xeon).", "r²SCAN+rVV10 single point with independent-particle optics (56 atoms, 45 k-points, 1 k-point for the optics, 82 empty bands): 54 s on 16 vCPUs (Intel Xeon).", "Together these used 44 vCPU-minutes."]}}